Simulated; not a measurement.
{"formula": "Mg6SnO8", "space_group": "Fm-3m", "property": "vacancy", "of": {"defect": "Sn vacancy", "charge": 0}, "method": {"name": "r²SCAN supercell, relaxed in a fixed cell", "program": "dft", "known_error": "In 25 pure metals the vacancy's energy was 0.3 eV from the measured one on average and up to 1.1 eV off, and five vacancies other than O's in compounds with a gap were 0.2 to 1.1 eV too low; no alloy or metallic compound was checked, and of magnetic compounds only two oxides, whose O vacancies were 0.3 and 0.9 eV too high."}, "notes": ["It is in a supercell of 90 atoms that repeats every 10.5 Å.", "In the compound the chemical potential of Sn is at most its element's, and wherever it is lower, the vacancy costs less by as much.", "Only the neutral defect was calculated, though in a crystal with a gap a charged one may cost less.", "The values leave out spin–orbit coupling.", "The remaining notes are on the crystal's structure and ground state.", "The gap in r²SCAN is typically 20 to 30% too narrow, by our tests."], "caution": "Some of these results are doubtful; see the notes after them.", "structure": {"cell": {"a": 8.537}, "sites": [["Mg", "24d", 0, 0.25, 0.25], ["Sn", "4a", 0, 0, 0], ["O", "8c", 0.25, 0.25, 0.25], ["O", "24e", 0.2391, 0, 0]], "relaxed_in": "r²SCAN", "starting_structure": "a guess, made by putting other elements into a known structure and scaling its cell"}, "values": {"formation_energy_with_its_atom_put_in_its_element_eV": 9.59, "the_same_with_no_atom_moved_eV": 9.99, "element_as": "grey Sn (space group Fd-3m)", "change_of_net_moment_muB": 4.0}, "ground_state": {"method": "r²SCAN", "program": "dft", "energy_above_hull_meV_per_atom": 64, "magnetic_order": "none"}, "notes_on_the_results": {"notes": ["Relaxing moves the nearest atoms: 6 O by 0.03 Å outwards.", "The crystal's gap in r²SCAN is 4.66 eV, and the vacancy leaves 1.0 electrons in it, about 0.7 eV above the valence band, and 2.0 empty states in it, about 1.0 eV above the valence band, and 2.0 empty states in it, about 1.4 eV above the valence band.", "Many real oxides, nitrides and halides trap a hole on one or two anions beside a cation's vacancy, and a functional without exact exchange tends to spread it. So such a vacancy's empty levels may lie much deeper in the gap, and nothing here shows that it is a shallow acceptor.", "A learned potential (PET-OMat) gave DFT its first guess, and found no other low minimum by pushing the atoms around this vacancy. Four further starting structures for DFT had a new bond or two between the vacancy's anions, or one anion moved into the empty site. Those gave no clearly lower form. Also relaxed: the same site from a starting structure with bonded anions, 0.91 eV higher (its largest move is O's 0.68 Å, its shortest new contact is O–O at 1.54 Å and its highest filled level lies about 1.0 eV above the valence band); the same site from a starting structure with an anion in the empty site, 1.20 eV higher (its largest move is O's 1.69 Å, its shortest new contact is O–O at 1.49 Å and its highest filled level lies about 1.3 eV above the valence band); the same site from a starting structure with bonded anions, 2.39 eV higher (its largest move is O's 0.73 Å, its shortest new contact is O–O at 1.56 Å and its highest filled level lies about 1.4 eV above the valence band); the same site from a starting structure with bonded anions, 2.43 eV higher."]}, "run_times": {"this_property": ["The learned potential PET-OMat, relaxations of a supercell with a vacancy (89 atoms, 1 defect position): 39 s on 16 vCPUs (AMD EPYC).", "r²SCAN relaxation in a fixed cell, 8 runs (6 k-points): from 15 s (90 atoms, 4 steps) to 77 s (89 atoms, spin-polarised, 8 steps) on 16 vCPUs (AMD EPYC), summing to 5.2 min.", "r²SCAN single point, 15 runs (89 atoms, spin-polarised): from 23 s (6 k-points) to 50 s (3×3×3 k-mesh) on 16 vCPUs (AMD EPYC), summing to 8.4 min.", "r²SCAN single point, 2 runs (15 atoms): 6 s (36 k-points) and 12 s (162 k-points) on 4 vCPUs (AMD EPYC).", "Together these used 3.8 vCPU-hours.", "Its runs, timed or not, include those on the perfect crystal, but not any shared ones behind its element's energy."]}}